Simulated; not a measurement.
{"formula": "LiVO2(TeO3)", "space_group": "P2_12_12_1", "property": "effective masses", "method": {"name": "r²SCAN without spin–orbit coupling or phonons, as the bare bands' conductivity masses, averaged over each edge's carriers at 300 K", "program": "The DFT code and BoltzTraP2 26.3.1"}, "notes": ["A carrier's mass is the harmonic mean over directions.", "The distance to the next band is the least at one k-point, among the states within 0.1 eV of the edge.", "Coordinates of k are in the reciprocal axes of the conventional cell.", "The remaining notes are on the crystal's structure and ground state.", "In a chromate or an alkali metal's vanadate, the gap in r²SCAN can be too wide, as four were by 15 to 23% in our tests."], "caution": "Some of these results are doubtful; see the notes after them.", "values": {"electron_mass_mₑ": 16, "electron_masses_by_direction_mₑ": {"along a": 9.0, "along c": 23, "along b": 32}, "electron_density_of_states_mass_mₑ": 18, "effective_density_of_conduction_states_at_300_K_per_cm3": 2e+21, "conduction_bottom_at": "near k = (0.39, 0, 0)", "distance_to_the_next_conduction_band_eV": 0.0, "hole_mass_mₑ": 3.9, "hole_masses_by_direction_mₑ": {"along c": 3.1, "along a": 3.6, "along b": 5.8}, "hole_density_of_states_mass_mₑ": 3.5, "effective_density_of_valence_states_at_300_K_per_cm3": 1.7e+20, "valence_top_at": "Γ", "distance_to_the_next_valence_band_eV": 0.03}, "structure": {"cell": {"a": 5.131, "b": 8.329, "c": 9.579}, "sites": [["Li", "4a", 0.0372, 0.1197, 0.0263], ["V", "4a", 0.0421, 0.4769, 0.1481], ["Te", "4a", 0.0374, 0.1844, 0.6468], ["O", "4a", 0.1591, 0.5079, 0.3094], ["O", "4a", 0.1644, 0.0233, 0.5315], ["O", "4a", 0.1834, 0.6762, 0.0812], ["O", "4a", 0.2157, 0.1004, 0.8079], ["O", "4a", 0.2128, 0.3246, 0.0895]], "relaxed_in": "r²SCAN", "starting_structure": "a calculated one from the Materials Project"}, "ground_state": {"method": "r²SCAN", "program": "dft", "energy_above_hull_meV_per_atom": 0, "magnetic_order": "none"}, "notes_on_the_results": {"notes": ["The remaining notes are on the crystal's structure and ground state.", "Learned potentials relaxed some other structures of this formula and put them higher, and DFT didn't calculate them, so one may still be lower."], "on_the_method": {"known_error": "We have no test on bands as narrow as its electrons' and holes', whose masses depend strongly on the functional, and whose real carriers often hop as small polarons."}}, "run_times": {"this_property": ["r²SCAN single point with band energies, 2 runs (32 atoms, 24 k-points): 64 s (bands at 36 k-points) and 2.4 min (bands at 78 k-points) on 4 vCPUs (Intel Xeon 6975P-C).", "r²SCAN single point with band energies (32 atoms, 24 k-points, bands at 209 k-points): 8 s on one H100 GPU.", "r²SCAN single point with band energies, 2 runs (32 atoms, 24 k-points, bands at 320 k-points): 89 s to 1.9 min each on 16 vCPUs (AMD EPYC).", "BoltzTraP2, band interpolation and Boltzmann transport (32 atoms, 10 bands, 283 irreducible k-points): 5 s on 4 vCPUs (AMD EPYC).", "Together these used 68 vCPU-minutes and 8 s of an H100."]}}